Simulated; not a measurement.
{"defect": "interstitial H", "place": "7.7 Å into the Ge from interface 1, Ge(110) under GeO₂", "stack": "GeO₂ on Ge(110)", "series": ["interstitial H in a stack of GeO₂ on Ge(110), by its depth at interface 2, Ge(110) under GeO₂"], "model": "The clean cell has 202 atoms and is 11.4 × 12.0 Å in the plane. It repeats 16 Å of Ge and 12 Å of amorphous GeO₂, with no vacuum. In the plane the Ge has r²SCAN's lattice constant (a = 5.677 Å). The film is one small, fully bonded network of about 3.7 g/cm³, which stands in for the glass. The channel's atoms with one, two and three bonds to O number 10, 0 and 1 at interface 1, and 10, 0 and 1 at interface 2. The cell is one of 48 networks that were annealed by switching bonds under a model of springs, with four H atoms on chosen sorts of site. The learned potential PET-MAD relaxed the lowest, and r²SCAN chose among eight for a low energy, a clean gap, a small field in the channel and a usual density. The cell was aged until 47 anneals and pushes with PET-MAD proposed nothing that r²SCAN put 0.01 eV lower. r²SCAN then relaxed its atoms and its period. A real interface has many local structures, and this is only one.", "method": "Plane-wave PAW DFT in our DFT code, with waves that fade out about a cutoff of 510 eV and end at 561, the one k-point (¼, ¼, ¼) and 0.01 eV of Gaussian smearing. The meta-GGA r²SCAN and the screened hybrid HSE06 each relaxed all the atoms, at a fixed lattice. The learned potential PET-MAD, which knows no charge, relaxed 64 starts near this site and proposed 26 forms. Rough neutral single points, and then the relaxed states' orbitals, suggested which charges could be stable with the Fermi level between about -0.2 and 1.2 eV on HSE06's scale below. No charge past ±4 was tried, nor past ±2 in a cell that differs from the clean one only by an O atom or an added H. r²SCAN relaxed the likeliest forms, and some that were built by rule, with the charge +1, 0 or −1. In each charge that it held, it also relaxed any new form among the lowest two that another learned potential found from those forms and 32 or more distortions. That search had two rounds, whose starts and forms are counted together, repeats included. The second had more and other distortions, and handed up to twice as many forms to r²SCAN. HSE06 relaxed the lowest of them and further starts, with the charge +1, 0 or −1. Each charge's lowest state was then solved again, in every functional, with a free spin and a search for lower electronic states. A charge counts only if it stays at the defect. Its periodic images are removed by this study's own solution of Komsa and Pasquarello's model, with a Gaussian charge and a fitted dipole between layers of calculated permittivity, lined up at the far atoms. As a check, HSE06 relaxed each state again in a cell of twice the area, without that search. A layer's band edges are calculated apart, in the same functional on a k-mesh, and lined up by the potential at its inner atoms. They are the bulk material's, and lack a thin layer's confinement, though a monolayer's are those of the lone sheet. A crystal's have r²SCAN's shift from spin–orbit coupling, which nothing else has, and a glass's lie in the tails of its bands. No energy has vibrations or temperature.", "known_errors": "Against 10 measured levels of dangling bonds at Si and SiC under SiO₂, HSE06 was 0.58 eV off on average (28% of the gap). That failed our check, as it did no better between like cases than predicting no change. On Si its +1/0 levels were on average 0.31 eV too low (28%), and its 0/−1 levels 0.13 eV too high (12%). On SiC those of a C adatom over a second-layer C, which may not be the measured centre, were 2.01 eV too high (62%). Against 46 measured levels of main-group defects in bulk crystals, placed in the middle of such stacks' channels, HSE06 gave a value for 43, and was 0.13 eV off on average (7% of the gap). That missed our marks, but beat predicting no change between like cases. Against 24 measured levels of transition metals placed likewise, HSE06 was 0.18 eV off on average (13% of the gap). That passed our check. Against 9 measured levels in insulators, which are less surely assigned, HSE06 gave a value for 7, and was 0.54 eV off on average (8% of the insulator's calculated gap), mostly too low. That missed our marks, but beat predicting no change between like cases. Against 36 measured valence offsets at insulators, HSE06 was 0.73 eV off on average (36% of their size), mostly too low. That missed our marks, but beat predicting no change between like cases. HSE06's isotropic hyperfine couplings were a median of 22% from 9 measured ones. That missed our marks, but beat predicting no change between like cases. This stack's HSE06 barrier for holes from Ge into amorphous GeO₂, as a mean over its interfaces, is 0.70 eV (17%) under the median of 3 laboratories' measurements, which span 0.9 eV. A 4×4 k-mesh moved r²SCAN's formation energies of seven defects by up to 0.03 eV (about 1%) in a stack on Si that is 12 Å wide, and a Si vacancy's by 0.18 eV (about 5%) in one of 11 Å. The search for forms had one round unless the method says two, and it can miss a lower one, above all in a glass. After one round, a harder search put some charge over 0.1 eV lower in r²SCAN in 18 of 70 random defects, by 0.55 eV on average (19% of those formation energies) and up to 1.3. After two, a third round did so in 8 of 50 others, by 0.47 eV on average (23% of those formation energies) and up to 1.0. A state with fewer than two unpaired electrons had our DFT code's light search for lower electronic states, and its standard one lowered none of 180 such states. In 139 defects, VASP's r²SCAN levels on the same structures differed by 0.02 eV on average (0.8% of the first layer's HSE06 gap).", "notes": ["In charge −1 it lies 6.7 Å into the Ge from interface 2, Ge(110) under GeO₂.", "At a level outside the gap of Ge, one of the two charges would in time give its carrier to those bands. It stays at the defect here, since this thin cell's gap is wider or its own atoms hold it."], "conventions": "Edges, levels and orbitals count from each functional's own valence edge of Ge, where that layer comes nearest to the defect. A formation energy has the Fermi level there, and exchanges atoms with H₂ molecules. Atoms keep their numbers in the clean stack. The near atoms' places count from the defect's centre, with z across the layers. Each is at its periodic image nearest that, so a bond may cross the cell's edge. An IAO charge is an atom's charge in our DFT code's intrinsic atomic orbitals. A distortion includes any shift of whole layers against each other, which so small a cell can exaggerate.", "band_edges_eV": {"HSE06": {"Ge": {"valence": 0.0, "conduction": 0.67}, "amorphous GeO₂": {"valence": -3.2, "conduction": 1.99}}, "HISS": {"Ge": {"valence": 0.0, "conduction": 0.93}, "amorphous GeO₂": {"valence": -3.65, "conduction": 2.63}}, "TASK": {"Ge": {"valence": 0.0, "conduction": 0.73}, "amorphous GeO₂": {"valence": -2.76, "conduction": 2.47}}, "r²SCAN": {"Ge": {"valence": 0.0, "conduction": 0.26}, "amorphous GeO₂": {"valence": -2.55, "conduction": 1.39}}, "G₀W₀ from HSE06, in the bulk crystal, on HSE06's scale, with no like correction to the defect's levels": {"known_error": "G₀W₀'s edges aren't shown to be better than the hybrids'.", "Ge": {"valence": -0.51, "conduction": 0.27}}}, "lowest held charges as the Fermi level rises through the gap of Ge": {"HSE06": ["+1", "−1"], "HISS": ["+1", "−1"], "TASK": ["+1", "−1"], "r²SCAN": ["+1", "−1"]}, "charge_transition_levels": [{"charges": "+1/0", "eV": {"HSE06": 0.67, "HISS": 0.85, "TASK": 0.52, "r²SCAN": 0.44}, "against Ge": {"over the conduction edge": ["HSE06", "r²SCAN"], "in the gap": ["HISS", "TASK"]}, "in_HSE06": {"both_charges_can_be_the_lowest": false, "mass_weighted_distortion_angstrom_root_u": 2.7, "from the edges of Ge, eV": {"over_valence": 0.67, "under_conduction": -0.01}, "from the edges of amorphous GeO₂, eV": {"over_valence": 3.87, "under_conduction": 1.31}, "at the fixed atoms of charge +1": {"vertical_level_eV": 0.77, "relaxation_energy_eV": 0.1}, "at the fixed atoms of charge 0": {"vertical_level_eV": 0.56, "relaxation_energy_eV": 0.11}, "eV in a cell of twice the area": 0.66}}, {"charges": "+1/−1", "eV": {"HSE06": 0.35, "HISS": 0.58, "TASK": 0.27, "r²SCAN": 0.19}, "against Ge": {"in the gap": ["HSE06", "HISS", "TASK", "r²SCAN"]}, "in_HSE06": {"both_charges_can_be_the_lowest": true, "mass_weighted_distortion_angstrom_root_u": 9.1, "note": "The two charges differ in their bonds, so the distortion and any relaxation energy include that rebonding, which may have a barrier.", "from the edges of Ge, eV": {"over_valence": 0.35, "under_conduction": 0.31}, "from the edges of amorphous GeO₂, eV": {"over_valence": 3.55, "under_conduction": 1.63}, "eV in a cell of twice the area": 0.36}}, {"charges": "0/−1", "eV": {"HSE06": 0.03, "HISS": 0.3, "TASK": 0.02, "r²SCAN": -0.05}, "against Ge": {"in the gap": ["HSE06", "HISS", "TASK"], "under the valence edge": ["r²SCAN"]}, "in_HSE06": {"both_charges_can_be_the_lowest": false, "mass_weighted_distortion_angstrom_root_u": 10.1, "note": "The two charges differ in their bonds, so the distortion and any relaxation energy include that rebonding, which may have a barrier.", "from the edges of Ge, eV": {"over_valence": 0.03, "under_conduction": 0.63}, "from the edges of amorphous GeO₂, eV": {"over_valence": 3.23, "under_conduction": 1.95}, "at the fixed atoms of charge −1": {"vertical_level_eV": -0.26, "relaxation_energy_eV": 0.29}, "eV in a cell of twice the area": 0.05}}], "U = E(q+1) + E(q−1) − 2E(q), in eV, by q": {"0": {"HSE06": -0.64, "HISS": -0.56, "TASK": -0.5, "r²SCAN": -0.49}}, "charge_states": [{"charge": "+1", "formation_energy_eV": {"HSE06": 1.26, "HISS": 1.14, "r²SCAN": 1.37}, "in_HSE06": {"net_spin_moment_mu_B": 0, "atoms": [{"atom": "H203", "bonds_angstrom": {"Ge48": 1.666, "Ge60": 1.67}, "bond_angles_degrees": [157.6], "iao_charge": -0.09}, {"atom": "Ge48", "bonds_angstrom": {"H203": 1.666, "Ge28": 2.417, "Ge45": 2.436, "Ge39": 2.438}, "bond_angles_degrees": [97.0, 99.2, 111.7, 114.5, 115.0, 116.6], "iao_charge": 0.17, "iao_charge_in_the_clean_stack": 0.0}, {"atom": "Ge60", "bonds_angstrom": {"H203": 1.67, "Ge58": 2.44, "Ge59": 2.45, "Ge68": 2.465}, "bond_angles_degrees": [91.2, 104.0, 105.1, 115.6, 117.3, 118.0], "iao_charge": 0.17, "iao_charge_in_the_clean_stack": 0.0}], "new_bonds_angstrom": {"Ge48–H203": 1.67, "Ge60–H203": 1.67}, "broken_bonds_angstrom": {"Ge48–Ge60": 3.27}, "largest_move_of_a_host_atom_angstrom": {"within 5 Å": 0.41, "beyond": 0.1}, "localised_orbitals": [{"eV": 0.78, "spin": "both", "filling": 0.0, "share_on_the_near_atoms": 0.57, "largest_shares": {"Ge60": 0.16, "Ge48": 0.14, "H203": 0.1}}], "included_correction_for_periodic_images_eV": 0.05, "near_atoms_angstrom": {"H203": [-0.15, -0.02, 0.06], "Ge60": [1.06, 0.02, 1.22], "Ge48": [-0.83, 0.03, -1.46], "Ge68": [-0.61, 0.01, 3.03], "Ge58": [2.3, -2.05, 0.84], "Ge59": [2.29, 2.09, 0.79], "Ge39": [-2.1, -2.05, -1.28], "Ge45": [-2.09, 2.1, -1.25], "Ge28": [0.86, 0.03, -3.19], "Ge67": [-1.99, 2.02, 2.74], "Ge66": [-2.02, -2.0, 2.8], "Ge55": [-3.44, -1.97, 0.78], "Ge56": [-3.46, 2.02, 0.78], "Ge50": [0.81, -4.0, 0.79], "Ge54": [0.81, 4.06, 0.75], "Ge40": [-0.61, -3.99, -1.23], "Ge44": [-0.61, 4.07, -1.25]}}, "change of HSE06's formation energy in a cell of twice the area, eV": 0.01, "higher_forms_without_the_electronic_search": {"r²SCAN": [{"eV_higher": 0.03, "net_spin_moment_mu_B": 0, "new_bonds_angstrom": {"Ge44–H203": 1.66, "Ge54–H203": 1.66}, "broken_bonds_angstrom": {"Ge44–Ge54": 3.3}}, {"eV_higher": 0.07, "net_spin_moment_mu_B": 0, "new_bonds_angstrom": {"Ge28–H203": 1.65, "Ge48–H203": 1.66}, "broken_bonds_angstrom": {"Ge28–Ge48": 3.23}}, {"eV_higher": 0.99, "net_spin_moment_mu_B": 0, "new_bonds_angstrom": {"Ge20–O136": 2.06, "Ge28–H203": 1.56}, "broken_bonds_angstrom": {"Ge20–Ge28": 3.71}}]}}, {"charge": "0", "formation_energy_eV": {"HSE06": 1.93, "HISS": 1.99, "r²SCAN": 1.8}, "in_HSE06": {"net_spin_moment_mu_B": 1, "atoms": [{"atom": "H203", "bonds_angstrom": {"Ge48": 1.639, "Ge60": 1.76}, "bond_angles_degrees": [169.9], "iao_charge": -0.07}, {"atom": "Ge60", "bonds_angstrom": {"H203": 1.76, "Ge58": 2.414, "Ge59": 2.421, "Ge68": 2.423}, "bond_angles_degrees": [94.0, 99.2, 99.3, 116.8, 118.7, 119.5], "iao_charge": -0.01, "iao_charge_in_the_clean_stack": 0.0}, {"atom": "Ge48", "bonds_angstrom": {"H203": 1.639, "Ge28": 2.413, "Ge39": 2.418, "Ge45": 2.421}, "bond_angles_degrees": [102.8, 103.4, 107.4, 112.9, 113.0, 116.0], "iao_charge": 0.04, "iao_charge_in_the_clean_stack": 0.0}], "new_bonds_angstrom": {"Ge48–H203": 1.64, "Ge60–H203": 1.76}, "broken_bonds_angstrom": {"Ge48–Ge60": 3.39}, "largest_move_of_a_host_atom_angstrom": {"within 5 Å": 0.56, "beyond": 0.11}, "hirshfeld_spins": {"Ge60": 0.29, "Ge48": 0.17}, "hyperfine_couplings_MHz": [{"atom": "Ge48", "isotope": "Ge-73", "isotropic": -103.5, "principal_values": [-125.5, -92.5, -92.3]}, {"atom": "Ge60", "isotope": "Ge-73", "isotropic": -49.5, "principal_values": [-86.3, -31.2, -30.9]}, {"atom": "H203", "isotope": "H-1", "isotropic": -62.5, "principal_values": [-79.1, -79.0, -29.3]}, {"atom": "Ge96", "isotope": "Ge-73", "isotropic": -21.1, "principal_values": [-23.7, -19.9, -19.7]}], "localised_orbitals": [{"eV": 0.56, "spin": "up", "filling": 1.0, "share_on_the_near_atoms": 0.62, "largest_shares": {"Ge60": 0.22, "Ge48": 0.12, "H203": 0.11}}], "included_correction_for_periodic_images_eV": 0.0, "near_atoms_angstrom": {"H203": [0.0, 0.0, 0.0], "Ge48": [-0.83, 0.02, -1.41], "Ge60": [1.14, 0.02, 1.34], "Ge68": [-0.58, 0.02, 3.04], "Ge58": [2.32, -2.04, 0.87], "Ge39": [-2.11, -2.03, -1.31], "Ge59": [2.3, 2.08, 0.83], "Ge45": [-2.11, 2.08, -1.28], "Ge28": [0.79, 0.03, -3.2], "Ge67": [-1.98, 2.01, 2.73], "Ge66": [-2.01, -1.99, 2.79], "Ge55": [-3.44, -1.97, 0.76], "Ge56": [-3.46, 2.02, 0.77], "Ge50": [0.81, -3.98, 0.78], "Ge54": [0.82, 4.04, 0.74], "Ge40": [-0.62, -3.98, -1.22], "Ge44": [-0.64, 4.05, -1.24]}}, "change of HSE06's formation energy in a cell of twice the area, eV": -0.01, "higher_forms_without_the_electronic_search": {"HSE06": [{"eV_higher": 0.08, "net_spin_moment_mu_B": 1, "new_bonds_angstrom": {"Ge28–H203": 1.67}}], "r²SCAN": [{"eV_higher": 0.04, "net_spin_moment_mu_B": 1, "new_bonds_angstrom": {"Ge44–H203": 1.68, "Ge54–H203": 1.68}, "broken_bonds_angstrom": {"Ge44–Ge54": 3.36}}, {"eV_higher": 0.09, "net_spin_moment_mu_B": 1, "new_bonds_angstrom": {"Ge39–H203": 1.67, "Ge48–H203": 1.68}, "broken_bonds_angstrom": {"Ge39–Ge48": 3.35}}, {"eV_higher": 0.13, "net_spin_moment_mu_B": 1, "new_bonds_angstrom": {"Ge44–H203": 1.63}}, {"eV_higher": 0.18, "net_spin_moment_mu_B": 1, "new_bonds_angstrom": {"Ge48–H203": 1.67}}]}}, {"charge": "−1", "formation_energy_eV": {"HSE06": 1.96, "HISS": 2.29, "r²SCAN": 1.75}, "in_HSE06": {"net_spin_moment_mu_B": 0, "atoms": [{"atom": "H203", "bonds_angstrom": {"Ge28": 1.656}, "iao_charge": -0.18}], "new_bonds_angstrom": {"Ge28–H203": 1.66}, "largest_move_of_a_host_atom_angstrom": {"within 5 Å": 0.6, "beyond": 0.13}, "included_correction_for_periodic_images_eV": 0.03, "near_atoms_angstrom": {"Ge60": [0.8, 0.02, 0.9], "Ge48": [-0.67, 0.03, -1.08], "H203": [2.18, 0.03, -1.33], "Ge28": [1.17, 0.03, -2.65], "Ge68": [-0.6, 0.01, 2.92], "Ge58": [2.25, -1.97, 0.8], "Ge59": [2.23, 2.02, 0.76], "Ge39": [-2.04, -1.98, -1.27], "Ge45": [-2.05, 2.04, -1.24], "Ge67": [-2.0, 2.01, 2.73], "Ge66": [-2.03, -1.98, 2.78], "Ge55": [-3.44, -1.97, 0.76], "Ge56": [-3.47, 2.04, 0.76], "Ge50": [0.83, -3.98, 0.77], "Ge54": [0.83, 4.04, 0.73], "Ge40": [-0.61, -3.98, -1.22], "Ge44": [-0.62, 4.05, -1.25]}}, "change of HSE06's formation energy in a cell of twice the area, eV": 0.01, "higher_forms_without_the_electronic_search": {"r²SCAN": [{"eV_higher": 0.04, "net_spin_moment_mu_B": 0, "new_bonds_angstrom": {"Ge46–H203": 1.65}}, {"eV_higher": 0.09, "net_spin_moment_mu_B": 0, "new_bonds_angstrom": {"Ge48–H203": 1.65}}, {"eV_higher": 0.12, "net_spin_moment_mu_B": 0, "new_bonds_angstrom": {"Ge44–H203": 1.65}}, {"eV_higher": 0.66, "net_spin_moment_mu_B": 0, "new_bonds_angstrom": {"Ge48–H203": 1.54}, "broken_bonds_angstrom": {"Ge48–Ge60": 3.94}}, {"eV_higher": 0.93, "net_spin_moment_mu_B": 0, "new_bonds_angstrom": {"Ge60–H203": 1.54}, "broken_bonds_angstrom": {"Ge48–Ge60": 3.95}}]}}], "agreement_of_the_functionals": {"formation_energies_of_one_sign": "3 of 3"}, "run_times": ["r²SCAN relaxation in our DFT code (202 atoms): 109 s on 16 vCPUs (AMD EPYC).", "search of the defect's forms with the learned potential PET-MAD, 2 runs (203 atoms): 182 to 217 s each on 16 vCPUs (AMD EPYC).", "r²SCAN single point with a search for lower states in our DFT code (202 atoms): 102 s on 32 vCPUs (AMD EPYC).", "r²SCAN rough single points on the proposed forms in our DFT code, 5 runs (203 atoms): 49 to 215 s each on 16 vCPUs (AMD EPYC 9755).", "r²SCAN relaxation in our DFT code, 30 runs (203 atoms): 11 to 26 s each on one H100.", "relaxations with a learned potential, and not DFT, 6 runs (203 atoms): 4 to 12 s each on one shared H100.", "r²SCAN single point with a search for lower states in our DFT code, 3 runs (203 atoms): 13 to 16 s each on one H100.", "HSE06 relaxation in our DFT code (202 atoms): 318 s on 32 vCPUs (AMD EPYC).", "HSE06 single point with a search for lower states in our DFT code (202 atoms): 50 s on one H200.", "HSE06 relaxation in our DFT code, 8 runs (203 to 405 atoms): 18 to 110 s each on one H100.", "HSE06 single point with a search for lower states in our DFT code, 6 runs (203 atoms): 46 to 51 s each on one H100.", "HISS single point with a search for lower states in our DFT code, 3 runs (203 atoms): 59 to 61 s each on one H100.", "HISS single point with a search for lower states in our DFT code (202 atoms): 68 s on one H200.", "TASK single point with a search for lower states in our DFT code, 3 runs (203 atoms): 13 to 17 s each on one H100.", "TASK single point with a search for lower states in our DFT code (202 atoms): 105 s on 32 vCPUs (AMD EPYC).", "HSE06 relaxation in our DFT code (404 atoms): 1,584 s on 60 vCPUs (AMD EPYC)."]}